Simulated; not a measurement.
{"formula": "EuCoOS", "space_group": "P6_3mc", "property": "lattice thermal conductivity", "of": {"temperature_K": 600}, "method": {"name": "the phonons' Boltzmann equation with three-phonon, four-phonon and isotope scattering but none by electrons or spins, and wave-like tunnelling between branches, on forces from r²SCAN", "program": "The DFT code, phono3py 4.13 and FourPhonon 1.3, with our own scripts for the force constants", "known_error": "In our tests near 300 K, some in PBEsol, crystals that were too anharmonic for this method or had imaginary modes came out at 0.3 to 4 times the measured value."}, "notes": ["The crystal is taken as perfectly ordered, and any mixing of its elements on one kind of site, as in a solid solution, would usually lower the conductivity, and greatly if their masses differ widely.", "The supercells' electrons are smeared by 0.2 eV, which weakens any anomaly that comes from the Fermi surface.", "Wavevectors q are in the reciprocal axes of the conventional cell.", "The remaining notes are on the crystal's structure and ground state.", "r²SCAN can make the volume of a compound of divalent Eu 5% too small.", "r²SCAN can give a metal moments that are too large, or that the real one lacks, and can choose the wrong order."], "caution": "Some of these results are doubtful; see the notes after them.", "structure": {"cell": {"a": 3.851, "c": 10.724}, "sites": [["Eu", "2b", "1/3", "2/3", 0], ["Co", "2a", 0, 0, 0.2405], ["O", "2a", 0, 0, 0.0652], ["S", "2b", "1/3", "2/3", 0.3079]], "relaxed_in": "r²SCAN", "starting_structure": "a calculated one from the Open Quantum Materials Database"}, "values": {"conductivity_W_per_m_K": null}, "ground_state": {"method": "r²SCAN", "program": "dft", "energy_above_hull_meV_per_atom": 0, "magnetic_order": "ferrimagnetic"}, "notes_on_the_results": {"notes": ["The conductivity isn't settled, since in displacements as large as thermal motion's at 600 K the cubic forces are 31.3% of the harmonic ones, and we trust force constants of the lattice at rest only up to 30%. Its phonons' widths are on average 3.5% of their frequencies. The fitted force constants give no imaginary phonon.", "The solution itself came to 3.86 W/(m K), as a mean over directions. That and the figures below may be far off, and count as no values. In our tests, crystals that were too anharmonic mostly came out at 0.4 to 0.9 times their measured conductivities, but CuI at 4 times. The force constants were fitted to the forces in 108 randomly displaced supercells, without the long-range forces of Born charges, which need a gap.", "By direction, the solution came to 4.65 W/(m K) in the plane of a and b, and 2.29 along c.", "The forces are those of the ferrimagnetic state that was calculated, at 0 K. Heat that the spins carry is left out, and so is their scattering of phonons. That scattering would lower the lattice's part, above all where the spins are disordered. In r²SCAN the crystal has no gap, or one of under 0.1 eV. Heat that electrons carry, which is most of a good metal's, is left out, and so is their scattering of phonons. In our test, InAs, InSb and black phosphorus, whose calculated gaps are under 0.1 eV, came within 13% of their measured conductivities. Cu, TiC and θ-TaN came within 15% of the lattice's part in published calculations that have that scattering, but W was 4 times as high. Al was about 2 to 3.5 times as high as published even without it. TiN, HfN, TaC and NbC, which were checked for their high values, were 4 to 9 times as high as published lattice parts.", "The heat capacity is 2.33 MJ/(m³ K). In displacements as large as classical thermal motion's, the cubic forces are 31% of the harmonic ones. The strongest bonds set that figure, which says little of a loosely held atom. Over all the modes, most of which carry little heat, the phonons' widths are on average 3.5% of their frequencies, and would be 2.2% without four-phonon scattering. Four-phonon collisions make 17% of the scattering of those that carry the heat.", "Half of the heat is carried by phonons below 54 cm⁻¹, and nine tenths below 118, in a spectrum that reaches 524 and whose widest gap runs from 379 to 499. Half is carried by free paths of over 19 nm, in modes that hold 1.3% of the heat capacity. Half is carried by phonons that are faster than 2.2 km/s, and half by those that live longer than 7.5 ps. These medians follow whichever modes still carry the heat, so more scattering can raise them. Those figures are of the mean over directions. In the worst one, half of the heat is carried by modes that hold 0.18% of the heat capacity, and the carriers' velocities have a median component that way of 1.8 km/s, and their lifetimes a median of 25 ps. In the best, those are 1.2%, 1.6 km/s and 6.5 ps.", "By frequency, in steps of 20 cm⁻¹ from zero, the shares of the heat are 7, 35, 12, 10, 16, 11 and 5%, with 5% above 140. By branch, counted from the lowest at each wavevector, the first 6 carry 22, 14, 29, 8, 10 and 5%, and the other 18 together 12%.", "These are the 8 modes with the largest shares of the heat on this mesh of 1,445 wavevectors, each with its number of equivalent wavevectors, its frequency, speed and lifetime, and their joint share: branch 3 at q = (1/17, 0, 0), ×6, 28 cm⁻¹, 4.7 km/s, 59 ps, 7.4%; branch 1 at q = (1/17, 0, 1/5), ×12, 20 cm⁻¹, 2.3 km/s, 98 ps, 5.4%; branch 1 at q = (1/17, 0, 0), ×6, 15 cm⁻¹, 2.5 km/s, 110 ps, 4.0%; branch 3 at q = (0, 0, 1/5), ×2, 25 cm⁻¹, 4.0 km/s, 77 ps, 2.7%; branch 3 at q = (1/17, 0, 1/5), ×12, 39 cm⁻¹, 4.3 km/s, 13 ps, 2.6%; branch 2 at q = (1/17, 0, 1/5), ×12, 23 cm⁻¹, 2.6 km/s, 34 ps, 2.4%; branch 2 at q = (1/17, 0, 0), ×6, 16 cm⁻¹, 2.6 km/s, 42 ps, 1.6%; branch 1 at q = (1/17, 1/17, 1/5), ×12, 28 cm⁻¹, 2.2 km/s, 37 ps, 1.6%. The modes nearest Γ also stand for the longer waves that the mesh misses, so their shares, and those of the lowest frequencies, depend on the mesh. The four-phonon rates are sampled at random, so the lifetime and share of a mode that is scattered mostly that way can be far off.", "It would be 26% higher without four-phonon scattering, the same with one isotope of each element, and 3% lower by relaxation times, which treat every collision as resisting the flow. Tunnelling between modes gives 2% of it, or 0.06 W/(m K), which is left out of the shares of the heat above. Our own correction for the longest sound waves, which phono3py's mesh samples poorly, gives 11% of the conductivity. In grains of 100 nm, whose walls scatter every phonon, it is 2.67 W/(m K), or 69% as much. Of the heat in those grains, tunnelling aside, half is carried below 78 cm⁻¹ and nine tenths below 128, and the lowest three branches carry 54%. With tunnelling, the conductivity within such a grain is 3.35 W/(m K) along a, 3.35 along b and 1.32 along c.", "By the fitted force constants, the lowest optical mode at Γ is 63 cm⁻¹, moving the atoms mostly perpendicular to c, with 93% of its kinetic energy on Eu; and the lowest mode of the waves that double the cell, at A, is 40 cm⁻¹, moving the atoms mostly perpendicular to c, with 66% of its kinetic energy on Eu and 18% on Co. Under 40 cm⁻¹ the fit can be off by tens of cm⁻¹, and can hide a weak instability. A mode can be low because its atoms are heavy, so these shares needn't show which atom is held most loosely.", "A separate calculation of its harmonic spectrum, by frozen waves, found no imaginary mode at its own wavevectors.", "The remaining notes are on the crystal's structure and ground state.", "r²SCAN puts europium's filled 4f states too high, which often closes a gap, and then makes its magnetic order unreliable. In that functional the crystal's electrons nearly fill whole bands, so the real one may well be a semiconductor."]}, "run_times": {"this_property": ["Drawing of randomly displaced supercells: 2 s on 4 vCPUs (AMD EPYC).", "r²SCAN single point, 112 runs (spin-polarised): from 22 s (24 atoms, 48 k-points) to 4.1 min (40 atoms, 42 k-points) on 16 vCPUs, summing to 2.3 h.", "phono3py and FourPhonon, phonon Boltzmann transport with three-phonon scattering and randomly sampled four-phonon processes, after a fit of force constants to given forces (8 atoms, 1,445 three-phonon q-points): 2.6 min on 16 vCPUs (Intel Xeon).", "Together these used 37 vCPU-hours."]}}